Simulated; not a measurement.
{"material": "amorphous Dy₀.₇Ga₀.₃O₁.₅ on 4H-SiC", "family": "amorphous insulators on GaN and silicon carbide", "design": {"channel": "4H-SiC", "host": "Dy", "guest": "Ga", "share": 0.3, "nitrogen": 0}, "what": "one periodic stack of amorphous Dy₀.₇Ga₀.₃O₁.₅ and 4H-SiC(0001), with two interfaces", "formula": "Dy28Ga12C120H24O72Si120", "method": "Quenched from the melt with the learned potential PET-MAD, and partly relaxed in r²SCAN (our DFT code) with the channel's inner planes held. The barriers use this stack's line-up, HSE06 edges for the channel, and dielectric-dependent PBE0 edges for the vibrating glass. The channel is two mirrored halves, whose backs are capped with hydrogen and face each other across a gap.", "check_against_measurements": {"summary": "Barriers for holes were compared with 18 photoemission values from three groups, mostly of simple oxides on GaN. A change of insulator within one group's values was 0.63 eV off, against 1.03 eV for predicting no change, but among the metal oxides alone it was hardly better than predicting no change. Barriers for electrons failed the same check (1.6 eV off, no better than no change), and oxynitrides, the interface's own dipole and the other properties are unchecked.", "properties": {"barrier for holes": {"bar": "missed, with an error in a change of 0.63 eV, where 0.5 was allowed and predicting no change gives 1.03", "least_change_taken_as_resolved": "0.65 eV"}}, "failed": {"barrier for electrons": "an error in a change of 1.63 eV, against a bar of 0.50 and 1.60 for predicting no change"}}, "known_limit": "Against 12 measured cases on GaN and SiC, ten of this method's conduction edges were within about 0.8 eV, as often high as low. MgO's was about 3 eV too low, and that of an oxide of Al and Ti 1.5 eV too high. So a change in the barrier for electrons between insulators was no better than predicting none. Where our DFT code holds a lanthanide's 4f shell in the core, it uses pslibrary's PAW files with an added f projector. That projector was set by agreement with VASP, so a repeat in VASP isn't wholly independent.", "caveats": ["The learned potential treated Dy as Y. DFT has Dy with its 4f shell in the core, so the edges leave out any 4f levels.", "By our own rule, a cell is partly crystallised if its cations' strongest Bragg peak is over half a perfect crystal's. Glassy ones have 0.15 to 0.4 of it, and some lie between.", "The hybrid's gaps of these glasses can miss those of real films by about 2 eV either way. Silica's is 9.9 eV against a measured 8.9 (Afanas'ev and Stesmans, 2000), and MgO's barriers on GaN are 2.3 eV for holes and 0.1 for electrons, against a measured 1.2 and 2.8 (Supardan and colleagues, 2019)."], "quench_ps": 14.1, "partly_crystallised": false, "strongest_bragg_peak_of_the_cations": 0.374, "barriers_ev": {"electrons": -0.151, "holes": 2.486}, "r2scan_gap_at_one_k_point_ev": 1.907, "largest_force_left_ev_angstrom": 0.092, "structure_from_learned_potential": {"lattice_angstrom": [[9.228, 5.328, 0.0], [-9.228, 5.328, 0.0], [0.0, 0.0, 45.782]], "sites_fractional": [["Si", 0.9948, 0.5015, 0.5998], ["Si", 0.163, 0.832, 0.5961], ["Si", 0.9942, 0.9998, 0.5995], ["Si", 0.1588, 0.3334, 0.6007], ["Si", 0.3311, 0.6677, 0.5982], ["Si", 0.3283, 0.1656, 0.5999], ["Si", 0.5006, 0.5006, 0.598], ["Si", 0.6615, 0.8332, 0.5998], ["Si", 0.4913, 0.9946, 0.5998], ["Si", 0.6596, 0.3281, 0.5983], ["Si", 0.8307, 0.6705, 0.5991], ["Si", 0.8281, 0.17, 0.5996], ["C", 0.1632, 0.665, 0.5846], ["C", 0.3304, 0.001, 0.5847], ["C", 0.1619, 0.1673, 0.5865], ["C", 0.3296, 0.4981, 0.5861], ["C", 0.4966, 0.8333, 0.5849], ["C", 0.4946, 0.3308, 0.5851], ["C", 0.6643, 0.6686, 0.5847], ["C", 0.8299, 0.0017, 0.5863], ["C", 0.6595, 0.162, 0.5853], ["C", 0.8278, 0.4998, 0.5857], ["C", 0.9967, 0.8354, 0.5848], ["C", 0.996, 0.3346, 0.5856], ["Si", 0.1659, 0.6659, 0.5434], ["Si", 0.3335, 0.0008, 0.5436], ["Si", 0.1657, 0.167, 0.5443], ["Si", 0.3324, 0.4994, 0.544], ["Si", 0.4997, 0.8337, 0.5437], ["Si", 0.4989, 0.3326, 0.5437], ["Si", 0.6664, 0.6672, 0.5437], ["Si", 0.833, 0.0005, 0.5442], ["Si", 0.6653, 0.1655, 0.5439], ["Si", 0.8324, 0.5, 0.5441], ["Si", 0.9991, 0.834, 0.5435], ["Si", 0.9994, 0.3335, 0.5441], ["C", 0.1667, 0.5, 0.5299], ["C", 0.3333, 0.8333, 0.5299], ["C", 0.1667, 1.0, 0.5299], ["C", 0.3333, 0.3333, 0.5299], ["C", 0.5, 0.6667, 0.5299], ["C", 0.5, 0.1667, 0.5299], ["C", 0.6667, 0.5, 0.5299], ["C", 0.8333, 0.8333, 0.5299], ["C", 0.6667, 1.0, 0.5299], ["C", 0.8333, 0.3333, 0.5299], ["C", 0.0, 0.6667, 0.5299], ["C", 0.0, 0.1667, 0.5299], ["Si", 0.1667, 0.5, 0.4886], ["Si", 0.3333, 0.8333, 0.4886], ["Si", 0.1667, 1.0, 0.4886], ["Si", 0.3333, 0.3333, 0.4886], ["Si", 0.5, 0.6667, 0.4886], ["Si", 0.5, 0.1667, 0.4886], ["Si", 0.6667, 0.5, 0.4886], ["Si", 0.8333, 0.8333, 0.4886], ["Si", 0.6667, 1.0, 0.4886], ["Si", 0.8333, 0.3333, 0.4886], ["Si", 0.0, 0.6667, 0.4886], ["Si", 0.0, 0.1667, 0.4886], ["C", 0.1667, 0.6667, 0.4748], ["C", 0.3333, 0.0, 0.4748], ["C", 0.1667, 0.1667, 0.4748], ["C", 0.3333, 0.5, 0.4748], ["C", 0.5, 0.8333, 0.4748], ["C", 0.5, 0.3333, 0.4748], ["C", 0.6667, 0.6667, 0.4748], ["C", 0.8333, 0.0, 0.4748], ["C", 0.6667, 0.1667, 0.4748], ["C", 0.8333, 0.5, 0.4748], ["C", 0.0, 0.8333, 0.4748], ["C", 0.0, 0.3333, 0.4748], ["Si", 0.1667, 0.6667, 0.4336], ["Si", 0.3333, 0.0, 0.4336], ["Si", 0.1667, 0.1667, 0.4336], ["Si", 0.3333, 0.5, 0.4336], ["Si", 0.5, 0.8333, 0.4336], ["Si", 0.5, 0.3333, 0.4336], ["Si", 0.6667, 0.6667, 0.4336], ["Si", 0.8333, 0.0, 0.4336], ["Si", 0.6667, 0.1667, 0.4336], ["Si", 0.8333, 0.5, 0.4336], ["Si", 0.0, 0.8333, 0.4336], ["Si", 0.0, 0.3333, 0.4336], ["C", 1.0, 0.5, 0.42], ["C", 0.1667, 0.8333, 0.42], ["C", 0.0, 0.0, 0.42], ["C", 0.1667, 0.3333, 0.42], ["C", 0.3333, 0.6667, 0.42], ["C", 0.3333, 0.1667, 0.42], ["C", 0.5, 0.5, 0.42], ["C", 0.6667, 0.8333, 0.42], ["C", 0.5, 1.0, 0.42], ["C", 0.6667, 0.3333, 0.42], ["C", 0.8333, 0.6667, 0.42], ["C", 0.8333, 0.1667, 0.42], ["Si", 1.0, 0.5, 0.3786], ["Si", 0.1667, 0.8333, 0.3786], ["Si", 0.0, 0.0, 0.3786], ["Si", 0.1667, 0.3333, 0.3786], ["Si", 0.3333, 0.6667, 0.3786], ["Si", 0.3333, 0.1667, 0.3786], ["Si", 0.5, 0.5, 0.3786], ["Si", 0.6667, 0.8333, 0.3786], ["Si", 0.5, 1.0, 0.3786], ["Si", 0.6667, 0.3333, 0.3786], ["Si", 0.8333, 0.6667, 0.3786], ["Si", 0.8333, 0.1667, 0.3786], ["C", 0.1667, 0.6667, 0.3648], ["C", 0.3333, 0.0, 0.3648], ["C", 0.1667, 0.1667, 0.3648], ["C", 0.3333, 0.5, 0.3648], ["C", 0.5, 0.8333, 0.3648], ["C", 0.5, 0.3333, 0.3648], ["C", 0.6667, 0.6667, 0.3648], ["C", 0.8333, 0.0, 0.3648], ["C", 0.6667, 0.1667, 0.3648], ["C", 0.8333, 0.5, 0.3648], ["C", 0.0, 0.8333, 0.3648], ["C", 0.0, 0.3333, 0.3648], ["H", 0.1667, 0.6667, 0.3414], ["H", 0.3333, 0.0, 0.3414], ["H", 0.1667, 0.1667, 0.3414], ["H", 0.3333, 0.5, 0.3414], ["H", 0.5, 0.8333, 0.3414], ["H", 0.5, 0.3333, 0.3414], ["H", 0.6667, 0.6667, 0.3414], ["H", 0.8333, 0.0, 0.3414], ["H", 0.6667, 0.1667, 0.3414], ["H", 0.8333, 0.5, 0.3414], ["H", 0.0, 0.8333, 0.3414], ["H", 0.0, 0.3333, 0.3414], ["Si", 0.0011, 0.5024, 0.9998], ["Si", 0.1765, 0.834, 0.0002], ["Si", 0.0022, 0.0002, 0.0024], ["Si", 0.1692, 0.3341, 0.0001], ["Si", 0.3355, 0.6675, 0.9986], ["Si", 0.3371, 0.1633, 0.0002], ["Si", 0.5049, 0.4989, 0.9994], ["Si", 0.6708, 0.8329, 0.9976], ["Si", 0.5089, 0.0045, 0.999], ["Si", 0.6706, 0.3353, 0.9997], ["Si", 0.8437, 0.6718, 0.0005], ["Si", 0.8402, 0.1701, 0.0015], ["C", 0.1698, 0.6658, 0.0139], ["C", 0.3408, 0.0005, 0.0139], ["C", 0.1706, 0.1686, 0.0138], ["C", 0.337, 0.5007, 0.0125], ["C", 0.5041, 0.834, 0.0121], ["C", 0.5026, 0.3323, 0.0137], ["C", 0.6714, 0.6679, 0.0127], ["C", 0.8341, 0.9996, 0.0139], ["C", 0.6727, 0.1699, 0.0135], ["C", 0.8356, 0.5012, 0.014], ["C", 0.0091, 0.837, 0.0143], ["C", 0.0053, 0.3366, 0.014], ["Si", 0.1673, 0.6666, 0.0549], ["Si", 0.3349, 1.0, 0.055], ["Si", 0.1676, 0.1674, 0.0552], ["Si", 0.3338, 0.5002, 0.0545], ["Si", 0.5007, 0.8334, 0.0541], ["Si", 0.5006, 0.3333, 0.0548], ["Si", 0.6672, 0.6669, 0.0544], ["Si", 0.8326, 0.9993, 0.0551], ["Si", 0.6674, 0.1671, 0.0549], ["Si", 0.8335, 0.5001, 0.055], ["Si", 0.0017, 0.8337, 0.0553], ["Si", 0.0012, 0.3342, 0.0552], ["C", 0.1667, 0.5, 0.0686], ["C", 0.3333, 0.8333, 0.0686], ["C", 0.1667, 1.0, 0.0686], ["C", 0.3333, 0.3333, 0.0686], ["C", 0.5, 0.6667, 0.0686], ["C", 0.5, 0.1667, 0.0686], ["C", 0.6667, 0.5, 0.0686], ["C", 0.8333, 0.8333, 0.0686], ["C", 0.6667, 1.0, 0.0686], ["C", 0.8333, 0.3333, 0.0686], ["C", 0.0, 0.6667, 0.0686], ["C", 0.0, 0.1667, 0.0686], ["Si", 0.1667, 0.5, 0.11], ["Si", 0.3333, 0.8333, 0.11], ["Si", 0.1667, 1.0, 0.11], ["Si", 0.3333, 0.3333, 0.11], ["Si", 0.5, 0.6667, 0.11], ["Si", 0.5, 0.1667, 0.11], ["Si", 0.6667, 0.5, 0.11], ["Si", 0.8333, 0.8333, 0.11], ["Si", 0.6667, 1.0, 0.11], ["Si", 0.8333, 0.3333, 0.11], ["Si", 0.0, 0.6667, 0.11], ["Si", 0.0, 0.1667, 0.11], ["C", 0.1667, 0.6667, 0.1238], ["C", 0.3333, 0.0, 0.1238], ["C", 0.1667, 0.1667, 0.1238], ["C", 0.3333, 0.5, 0.1238], ["C", 0.5, 0.8333, 0.1238], ["C", 0.5, 0.3333, 0.1238], ["C", 0.6667, 0.6667, 0.1238], ["C", 0.8333, 0.0, 0.1238], ["C", 0.6667, 0.1667, 0.1238], ["C", 0.8333, 0.5, 0.1238], ["C", 0.0, 0.8333, 0.1238], ["C", 0.0, 0.3333, 0.1238], ["Si", 0.1667, 0.6667, 0.165], ["Si", 0.3333, 0.0, 0.165], ["Si", 0.1667, 0.1667, 0.165], ["Si", 0.3333, 0.5, 0.165], ["Si", 0.5, 0.8333, 0.165], ["Si", 0.5, 0.3333, 0.165], ["Si", 0.6667, 0.6667, 0.165], ["Si", 0.8333, 0.0, 0.165], ["Si", 0.6667, 0.1667, 0.165], ["Si", 0.8333, 0.5, 0.165], ["Si", 0.0, 0.8333, 0.165], ["Si", 0.0, 0.3333, 0.165], ["C", 1.0, 0.5, 0.1786], ["C", 0.1667, 0.8333, 0.1786], ["C", 0.0, 0.0, 0.1786], ["C", 0.1667, 0.3333, 0.1786], ["C", 0.3333, 0.6667, 0.1786], ["C", 0.3333, 0.1667, 0.1786], ["C", 0.5, 0.5, 0.1786], ["C", 0.6667, 0.8333, 0.1786], ["C", 0.5, 1.0, 0.1786], ["C", 0.6667, 0.3333, 0.1786], ["C", 0.8333, 0.6667, 0.1786], ["C", 0.8333, 0.1667, 0.1786], ["Si", 1.0, 0.5, 0.22], ["Si", 0.1667, 0.8333, 0.22], ["Si", 0.0, 0.0, 0.22], ["Si", 0.1667, 0.3333, 0.22], ["Si", 0.3333, 0.6667, 0.22], ["Si", 0.3333, 0.1667, 0.22], ["Si", 0.5, 0.5, 0.22], ["Si", 0.6667, 0.8333, 0.22], ["Si", 0.5, 1.0, 0.22], ["Si", 0.6667, 0.3333, 0.22], ["Si", 0.8333, 0.6667, 0.22], ["Si", 0.8333, 0.1667, 0.22], ["C", 0.1667, 0.6667, 0.2338], ["C", 0.3333, 0.0, 0.2338], ["C", 0.1667, 0.1667, 0.2338], ["C", 0.3333, 0.5, 0.2338], ["C", 0.5, 0.8333, 0.2338], ["C", 0.5, 0.3333, 0.2338], ["C", 0.6667, 0.6667, 0.2338], ["C", 0.8333, 0.0, 0.2338], ["C", 0.6667, 0.1667, 0.2338], ["C", 0.8333, 0.5, 0.2338], ["C", 0.0, 0.8333, 0.2338], ["C", 0.0, 0.3333, 0.2338], ["H", 0.1667, 0.6667, 0.2571], ["H", 0.3333, 0.0, 0.2571], ["H", 0.1667, 0.1667, 0.2571], ["H", 0.3333, 0.5, 0.2571], ["H", 0.5, 0.8333, 0.2571], ["H", 0.5, 0.3333, 0.2571], ["H", 0.6667, 0.6667, 0.2571], ["H", 0.8333, 0.0, 0.2571], ["H", 0.6667, 0.1667, 0.2571], ["H", 0.8333, 0.5, 0.2571], ["H", 0.0, 0.8333, 0.2571], ["H", 0.0, 0.3333, 0.2571], ["O", 0.3258, 0.664, 0.9628], ["O", 0.6066, 0.7679, 0.8943], ["Ga", 0.2645, 0.9516, 0.7997], ["Dy", 0.6337, 0.1459, 0.6659], ["O", 0.7671, 0.6609, 0.6994], ["O", 0.6753, 0.0506, 0.8202], ["Dy", 0.0626, 0.2997, 0.7786], ["Ga", 0.8582, 0.1063, 0.7252], ["Dy", 0.43, 0.5821, 0.8699], ["Dy", 0.9729, 0.3584, 0.668], ["Dy", 0.0468, 0.1863, 0.8749], ["O", 0.2087, 0.2094, 0.7943], ["Ga", 0.3281, 0.3201, 0.8232], ["O", 0.792, 0.0993, 0.687], ["O", 0.4314, 0.7727, 0.8489], ["O", 0.6716, 0.8318, 0.9617], ["O", 0.6732, 0.3367, 0.9636], ["O", 0.7494, 0.3917, 0.9044], ["O", 0.1927, 0.8358, 0.9646], ["O", 0.2223, 0.8877, 0.9046], ["O", 0.9982, 0.6445, 0.7394], ["Dy", 0.704, 0.5268, 0.9357], ["O", 0.2689, 0.444, 0.7528], ["O", 0.8485, 0.7656, 0.9132], ["Dy", 0.3432, 0.5039, 0.6603], ["Dy", 0.1576, 0.5531, 0.7337], ["Dy", 0.0578, 0.8915, 0.7278], ["O", 0.5527, 0.0274, 0.8997], ["O", 0.4013, 0.5198, 0.8189], ["O", 0.1554, 0.8992, 0.6849], ["O", 0.9964, 0.9944, 0.6369], ["O", 0.3155, 0.1533, 0.6362], ["O", 0.505, 0.4865, 0.9636], ["Dy", 0.7671, 0.4872, 0.7311], ["Dy", 0.5738, 0.3495, 0.8668], ["Dy", 0.6916, 0.5031, 0.6605], ["O", 0.5719, 0.7795, 0.6998], ["O", 0.1167, 0.5297, 0.7831], ["O", 0.9176, 0.9735, 0.7161], ["Dy", 0.285, 0.7974, 0.6658], ["Ga", 0.5938, 0.6339, 0.7151], ["Dy", 0.3365, 0.3022, 0.9354], ["O", 0.8305, 0.0526, 0.9152], ["O", 0.5099, 0.4998, 0.634], ["O", 0.5908, 0.5515, 0.7502], ["O", 0.0174, 0.2539, 0.8311], ["O", 0.661, 0.8358, 0.6351], ["O", 0.831, 0.6816, 0.6347], ["Ga", 0.7112, 0.9735, 0.7851], ["Ga", 0.8419, 0.2353, 0.8245], ["O", 0.6383, 0.5687, 0.8538], ["O", 0.8718, 0.7459, 0.8158], ["Dy", 0.2304, 0.7924, 0.862], ["O", 0.3605, 0.7526, 0.7476], ["O", 0.9925, 0.6296, 0.8672], ["O", 0.1606, 0.3272, 0.9623], ["O", 0.1521, 0.3408, 0.6374], ["Ga", 0.7369, 0.8521, 0.9241], ["Ga", 0.4196, 0.0788, 0.7358], ["O", 0.8649, 0.6861, 0.9654], ["Dy", 0.8518, 0.7435, 0.8636], ["O", 0.9874, 0.3016, 0.7297], ["O", 0.4251, 0.0356, 0.7763], ["O", 0.4605, 0.989, 0.7043], ["Ga", 0.5183, 0.875, 0.7265], ["Ga", 0.9053, 0.439, 0.8787], ["Dy", 0.3766, 0.3386, 0.7385], ["O", 0.3355, 0.6727, 0.6341], ["O", 0.2246, 0.7693, 0.8127], ["O", 0.1203, 0.1375, 0.9175], ["Dy", 0.6376, 0.9459, 0.8652], ["Ga", 0.9823, 0.1377, 0.9438], ["O", 0.8236, 0.1848, 0.6352], ["O", 0.8381, 0.2793, 0.7865], ["O", 0.5258, 0.0176, 0.9631], ["O", 0.9983, 0.3525, 0.8977], ["Dy", 0.9964, 0.6464, 0.7894], ["O", 0.993, 0.5056, 0.6353], ["O", 0.0975, 0.8892, 0.7767], ["O", 0.7733, 0.376, 0.6883], ["O", 0.2895, 0.3195, 0.8635], ["O", 0.2822, 0.6484, 0.9004], ["O", 0.773, 0.3224, 0.8497], ["O", 0.4749, 0.9811, 0.6363], ["O", 0.194, 0.5644, 0.6859], ["Dy", 0.6233, 0.2521, 0.7884], ["O", 0.3301, 0.1514, 0.9648], ["O", 0.906, 0.0522, 0.779], ["O", 0.2084, 0.9866, 0.8362], ["O", 0.5044, 0.3164, 0.82], ["Dy", 0.3764, 0.8551, 0.9303], ["O", 0.7624, 0.4914, 0.7813], ["Ga", 0.1589, 0.9897, 0.6508], ["Dy", 0.0168, 0.9913, 0.8107], ["Dy", 0.7016, 0.1838, 0.932], ["O", 0.9953, 0.0005, 0.9664], ["O", 0.8913, 0.9671, 0.8562], ["Dy", 0.0674, 0.8872, 0.9348], ["O", 0.1646, 0.8347, 0.6319], ["O", 0.8549, 0.1785, 0.9654], ["O", 0.5618, 0.2729, 0.7425], ["O", 0.6027, 0.7802, 0.7914], ["O", 0.2631, 0.102, 0.7308], ["O", 0.4609, 0.4589, 0.6959], ["O", 0.6453, 0.3138, 0.6341], ["Dy", 0.3572, 0.678, 0.7954], ["Dy", 0.1428, 0.5015, 0.9342], ["O", 0.6769, 0.0171, 0.7469], ["Dy", 0.6418, 0.5969, 0.8007], ["Dy", 0.8033, 0.9001, 0.6709], ["O", 0.5084, 0.426, 0.9055], ["O", 0.9966, 0.5008, 0.9644]]}, "structure_after_r2scan": {"lattice_angstrom": [[9.228, 5.328, 0.0], [-9.228, 5.328, 0.0], [0.0, 0.0, 45.782]], "sites_fractional": [["Si", 0.996, 0.5007, 0.5997], ["Si", 0.1639, 0.8304, 0.5959], ["Si", 0.9958, 0.9987, 0.5992], ["Si", 0.161, 0.3326, 0.6003], ["Si", 0.3328, 0.666, 0.598], ["Si", 0.3288, 0.1641, 0.5996], ["Si", 0.5015, 0.4995, 0.5978], ["Si", 0.6628, 0.8334, 0.5997], ["Si", 0.4915, 0.9932, 0.5993], ["Si", 0.6599, 0.3261, 0.5982], ["Si", 0.8301, 0.6688, 0.5995], ["Si", 0.8299, 0.1695, 0.5991], ["C", 0.1645, 0.6639, 0.5846], ["C", 0.3306, 0.9998, 0.5845], ["C", 0.1627, 0.1664, 0.5863], ["C", 0.331, 0.4971, 0.5858], ["C", 0.4974, 0.8321, 0.5848], ["C", 0.4954, 0.3298, 0.585], ["C", 0.665, 0.6683, 0.5848], ["C", 0.8313, 0.0012, 0.5862], ["C", 0.6605, 0.1609, 0.585], ["C", 0.8283, 0.4988, 0.5859], ["C", 0.997, 0.8332, 0.5848], ["C", 0.9976, 0.3343, 0.5855], ["Si", 0.1662, 0.6656, 0.5435], ["Si", 0.3336, 0.0006, 0.5435], ["Si", 0.1658, 0.1667, 0.5442], ["Si", 0.3326, 0.4991, 0.544], ["Si", 0.4998, 0.8333, 0.5437], ["Si", 0.4989, 0.3322, 0.5437], ["Si", 0.6665, 0.6671, 0.5438], ["Si", 0.8332, 0.0003, 0.5442], ["Si", 0.6653, 0.1651, 0.5438], ["Si", 0.8323, 0.4998, 0.5442], ["Si", 0.9989, 0.8332, 0.5436], ["Si", 0.9998, 0.3335, 0.5441], ["C", 0.1667, 0.5, 0.5299], ["C", 0.3333, 0.8333, 0.5299], ["C", 0.1667, 1.0, 0.5299], ["C", 0.3333, 0.3333, 0.5299], ["C", 0.5, 0.6667, 0.5299], ["C", 0.5, 0.1667, 0.5299], ["C", 0.6667, 0.5, 0.5299], ["C", 0.8333, 0.8333, 0.5299], ["C", 0.6667, 1.0, 0.5299], ["C", 0.8333, 0.3333, 0.5299], ["C", 0.0, 0.6667, 0.5299], ["C", 0.0, 0.1667, 0.5299], ["Si", 0.1667, 0.5, 0.4886], ["Si", 0.3333, 0.8333, 0.4886], ["Si", 0.1667, 1.0, 0.4886], ["Si", 0.3333, 0.3333, 0.4886], ["Si", 0.5, 0.6667, 0.4886], ["Si", 0.5, 0.1667, 0.4886], ["Si", 0.6667, 0.5, 0.4886], ["Si", 0.8333, 0.8333, 0.4886], ["Si", 0.6667, 1.0, 0.4886], ["Si", 0.8333, 0.3333, 0.4886], ["Si", 0.0, 0.6667, 0.4886], ["Si", 0.0, 0.1667, 0.4886], ["C", 0.1667, 0.6667, 0.4748], ["C", 0.3333, 0.0, 0.4748], ["C", 0.1667, 0.1667, 0.4748], ["C", 0.3333, 0.5, 0.4748], ["C", 0.5, 0.8333, 0.4748], ["C", 0.5, 0.3333, 0.4748], ["C", 0.6667, 0.6667, 0.4748], ["C", 0.8333, 0.0, 0.4748], ["C", 0.6667, 0.1667, 0.4748], ["C", 0.8333, 0.5, 0.4748], ["C", 0.0, 0.8333, 0.4748], ["C", 0.0, 0.3333, 0.4748], ["Si", 0.1667, 0.6667, 0.4336], ["Si", 0.3333, 0.0, 0.4336], ["Si", 0.1667, 0.1667, 0.4336], ["Si", 0.3333, 0.5, 0.4336], ["Si", 0.5, 0.8333, 0.4336], ["Si", 0.5, 0.3333, 0.4336], ["Si", 0.6667, 0.6667, 0.4336], ["Si", 0.8333, 0.0, 0.4336], ["Si", 0.6667, 0.1667, 0.4336], ["Si", 0.8333, 0.5, 0.4336], ["Si", 0.0, 0.8333, 0.4336], ["Si", 0.0, 0.3333, 0.4336], ["C", 1.0, 0.5, 0.42], ["C", 0.1667, 0.8333, 0.42], ["C", 0.0, 0.0, 0.42], ["C", 0.1667, 0.3333, 0.42], ["C", 0.3333, 0.6667, 0.42], ["C", 0.3333, 0.1667, 0.42], ["C", 0.5, 0.5, 0.42], ["C", 0.6667, 0.8333, 0.42], ["C", 0.5, 1.0, 0.42], ["C", 0.6667, 0.3333, 0.42], ["C", 0.8333, 0.6667, 0.42], ["C", 0.8333, 0.1667, 0.42], ["Si", 1.0, 0.5, 0.3786], ["Si", 0.1667, 0.8333, 0.3786], ["Si", 0.0, 0.0, 0.3786], ["Si", 0.1667, 0.3333, 0.3786], ["Si", 0.3333, 0.6667, 0.3786], ["Si", 0.3333, 0.1667, 0.3786], ["Si", 0.5, 0.5, 0.3786], ["Si", 0.6667, 0.8333, 0.3786], ["Si", 0.5, 1.0, 0.3786], ["Si", 0.6667, 0.3333, 0.3786], ["Si", 0.8333, 0.6667, 0.3786], ["Si", 0.8333, 0.1667, 0.3786], ["C", 0.1667, 0.6667, 0.3648], ["C", 0.3333, 0.0, 0.3648], ["C", 0.1667, 0.1667, 0.3648], ["C", 0.3333, 0.5, 0.3648], ["C", 0.5, 0.8333, 0.3648], ["C", 0.5, 0.3333, 0.3648], ["C", 0.6667, 0.6667, 0.3648], ["C", 0.8333, 0.0, 0.3648], ["C", 0.6667, 0.1667, 0.3648], ["C", 0.8333, 0.5, 0.3648], ["C", 0.0, 0.8333, 0.3648], ["C", 0.0, 0.3333, 0.3648], ["H", 0.1667, 0.6667, 0.3414], ["H", 0.3333, 0.0, 0.3414], ["H", 0.1667, 0.1667, 0.3414], ["H", 0.3333, 0.5, 0.3414], ["H", 0.5, 0.8333, 0.3414], ["H", 0.5, 0.3333, 0.3414], ["H", 0.6667, 0.6667, 0.3414], ["H", 0.8333, 0.0, 0.3414], ["H", 0.6667, 0.1667, 0.3414], ["H", 0.8333, 0.5, 0.3414], ["H", 0.0, 0.8333, 0.3414], ["H", 0.0, 0.3333, 0.3414], ["Si", 0.9995, 0.5019, 0.9993], ["Si", 0.174, 0.8334, 0.0003], ["Si", 0.0001, 0.0002, 0.0019], ["Si", 0.1679, 0.3341, 0.0001], ["Si", 0.3333, 0.6663, 0.9984], ["Si", 0.3354, 0.162, 0.0002], ["Si", 0.5035, 0.4982, 0.9995], ["Si", 0.6681, 0.8311, 0.9974], ["Si", 0.5062, 0.0025, 0.999], ["Si", 0.6684, 0.3337, 0.9995], ["Si", 0.8412, 0.6705, 0.0003], ["Si", 0.8385, 0.1692, 0.0009], ["C", 0.168, 0.6652, 0.0136], ["C", 0.3389, 0.9994, 0.0139], ["C", 0.1689, 0.1677, 0.0135], ["C", 0.3361, 0.5006, 0.0124], ["C", 0.5022, 0.8327, 0.0119], ["C", 0.5011, 0.3314, 0.0136], ["C", 0.6699, 0.6671, 0.0127], ["C", 0.8322, 0.9988, 0.0135], ["C", 0.671, 0.1684, 0.0132], ["C", 0.834, 0.5003, 0.0137], ["C", 0.0067, 0.8365, 0.0139], ["C", 0.0033, 0.3359, 0.0136], ["Si", 0.1668, 0.6662, 0.0547], ["Si", 0.3346, 0.9997, 0.0549], ["Si", 0.1673, 0.1672, 0.055], ["Si", 0.3336, 0.5002, 0.0544], ["Si", 0.5002, 0.833, 0.054], ["Si", 0.5003, 0.333, 0.0548], ["Si", 0.667, 0.6668, 0.0544], ["Si", 0.8321, 0.9992, 0.0549], ["Si", 0.6671, 0.1669, 0.0548], ["Si", 0.8332, 0.4998, 0.0548], ["Si", 0.0013, 0.8337, 0.0551], ["Si", 0.0007, 0.3341, 0.055], ["C", 0.1667, 0.5, 0.0686], ["C", 0.3333, 0.8333, 0.0686], ["C", 0.1667, 1.0, 0.0686], ["C", 0.3333, 0.3333, 0.0686], ["C", 0.5, 0.6667, 0.0686], ["C", 0.5, 0.1667, 0.0686], ["C", 0.6667, 0.5, 0.0686], ["C", 0.8333, 0.8333, 0.0686], ["C", 0.6667, 1.0, 0.0686], ["C", 0.8333, 0.3333, 0.0686], ["C", 0.0, 0.6667, 0.0686], ["C", 0.0, 0.1667, 0.0686], ["Si", 0.1667, 0.5, 0.11], ["Si", 0.3333, 0.8333, 0.11], ["Si", 0.1667, 1.0, 0.11], ["Si", 0.3333, 0.3333, 0.11], ["Si", 0.5, 0.6667, 0.11], ["Si", 0.5, 0.1667, 0.11], ["Si", 0.6667, 0.5, 0.11], ["Si", 0.8333, 0.8333, 0.11], ["Si", 0.6667, 1.0, 0.11], ["Si", 0.8333, 0.3333, 0.11], ["Si", 0.0, 0.6667, 0.11], ["Si", 0.0, 0.1667, 0.11], ["C", 0.1667, 0.6667, 0.1238], ["C", 0.3333, 0.0, 0.1238], ["C", 0.1667, 0.1667, 0.1238], ["C", 0.3333, 0.5, 0.1238], ["C", 0.5, 0.8333, 0.1238], ["C", 0.5, 0.3333, 0.1238], ["C", 0.6667, 0.6667, 0.1238], ["C", 0.8333, 0.0, 0.1238], ["C", 0.6667, 0.1667, 0.1238], ["C", 0.8333, 0.5, 0.1238], ["C", 0.0, 0.8333, 0.1238], ["C", 0.0, 0.3333, 0.1238], ["Si", 0.1667, 0.6667, 0.165], ["Si", 0.3333, 0.0, 0.165], ["Si", 0.1667, 0.1667, 0.165], ["Si", 0.3333, 0.5, 0.165], ["Si", 0.5, 0.8333, 0.165], ["Si", 0.5, 0.3333, 0.165], ["Si", 0.6667, 0.6667, 0.165], ["Si", 0.8333, 0.0, 0.165], ["Si", 0.6667, 0.1667, 0.165], ["Si", 0.8333, 0.5, 0.165], ["Si", 0.0, 0.8333, 0.165], ["Si", 0.0, 0.3333, 0.165], ["C", 1.0, 0.5, 0.1786], ["C", 0.1667, 0.8333, 0.1786], ["C", 0.0, 0.0, 0.1786], ["C", 0.1667, 0.3333, 0.1786], ["C", 0.3333, 0.6667, 0.1786], ["C", 0.3333, 0.1667, 0.1786], ["C", 0.5, 0.5, 0.1786], ["C", 0.6667, 0.8333, 0.1786], ["C", 0.5, 1.0, 0.1786], ["C", 0.6667, 0.3333, 0.1786], ["C", 0.8333, 0.6667, 0.1786], ["C", 0.8333, 0.1667, 0.1786], ["Si", 1.0, 0.5, 0.22], ["Si", 0.1667, 0.8333, 0.22], ["Si", 0.0, 0.0, 0.22], ["Si", 0.1667, 0.3333, 0.22], ["Si", 0.3333, 0.6667, 0.22], ["Si", 0.3333, 0.1667, 0.22], ["Si", 0.5, 0.5, 0.22], ["Si", 0.6667, 0.8333, 0.22], ["Si", 0.5, 1.0, 0.22], ["Si", 0.6667, 0.3333, 0.22], ["Si", 0.8333, 0.6667, 0.22], ["Si", 0.8333, 0.1667, 0.22], ["C", 0.1667, 0.6667, 0.2338], ["C", 0.3333, 0.0, 0.2338], ["C", 0.1667, 0.1667, 0.2338], ["C", 0.3333, 0.5, 0.2338], ["C", 0.5, 0.8333, 0.2338], ["C", 0.5, 0.3333, 0.2338], ["C", 0.6667, 0.6667, 0.2338], ["C", 0.8333, 0.0, 0.2338], ["C", 0.6667, 0.1667, 0.2338], ["C", 0.8333, 0.5, 0.2338], ["C", 0.0, 0.8333, 0.2338], ["C", 0.0, 0.3333, 0.2338], ["H", 0.1667, 0.6667, 0.2571], ["H", 0.3333, 0.0, 0.2571], ["H", 0.1667, 0.1667, 0.2571], ["H", 0.3333, 0.5, 0.2571], ["H", 0.5, 0.8333, 0.2571], ["H", 0.5, 0.3333, 0.2571], ["H", 0.6667, 0.6667, 0.2571], ["H", 0.8333, 0.0, 0.2571], ["H", 0.6667, 0.1667, 0.2571], ["H", 0.8333, 0.5, 0.2571], ["H", 0.0, 0.8333, 0.2571], ["H", 0.0, 0.3333, 0.2571], ["O", 0.321, 0.6618, 0.9624], ["O", 0.6042, 0.7675, 0.8926], ["Ga", 0.2727, 0.9367, 0.7999], ["Dy", 0.6405, 0.1369, 0.6648], ["O", 0.7776, 0.6479, 0.7008], ["O", 0.6855, 0.0378, 0.8195], ["Dy", 0.0675, 0.2887, 0.7775], ["Ga", 0.8631, 0.0998, 0.7231], ["Dy", 0.4353, 0.5782, 0.8695], ["Dy", 0.9774, 0.3567, 0.6671], ["Dy", 0.06, 0.1816, 0.8736], ["O", 0.2154, 0.2012, 0.7931], ["Ga", 0.3344, 0.314, 0.8214], ["O", 0.7936, 0.0821, 0.6853], ["O", 0.4341, 0.768, 0.8479], ["O", 0.6666, 0.8264, 0.9614], ["O", 0.6693, 0.3329, 0.9633], ["O", 0.7376, 0.3814, 0.9038], ["O", 0.1875, 0.8348, 0.9645], ["O", 0.1994, 0.8695, 0.9044], ["O", 0.0078, 0.6337, 0.7395], ["Dy", 0.6966, 0.5198, 0.9358], ["O", 0.2492, 0.4006, 0.7455], ["O", 0.8358, 0.7528, 0.9127], ["Dy", 0.3473, 0.5001, 0.6609], ["Dy", 0.1662, 0.5428, 0.7329], ["Dy", 0.0641, 0.8823, 0.7278], ["O", 0.5344, 0.0203, 0.8999], ["O", 0.403, 0.513, 0.8183], ["O", 0.1555, 0.8936, 0.6844], ["O", 0.9983, 0.9912, 0.6366], ["O", 0.3154, 0.1509, 0.6358], ["O", 0.5042, 0.4855, 0.9637], ["Dy", 0.7791, 0.4712, 0.7303], ["Dy", 0.5598, 0.3393, 0.8672], ["Dy", 0.6878, 0.4923, 0.6607], ["O", 0.5803, 0.7609, 0.6992], ["O", 0.1376, 0.523, 0.782], ["O", 0.9328, 0.9737, 0.715], ["Dy", 0.2883, 0.7942, 0.665], ["Ga", 0.6019, 0.6171, 0.7157], ["Dy", 0.3315, 0.3017, 0.937], ["O", 0.8174, 0.0416, 0.9143], ["O", 0.5114, 0.4979, 0.6337], ["O", 0.5896, 0.5307, 0.7505], ["O", 0.0286, 0.2549, 0.831], ["O", 0.6648, 0.84, 0.6351], ["O", 0.8258, 0.6778, 0.6353], ["Ga", 0.7216, 0.9594, 0.7848], ["Ga", 0.8485, 0.2234, 0.8249], ["O", 0.6407, 0.5624, 0.854], ["O", 0.8785, 0.7328, 0.8154], ["Dy", 0.2265, 0.7756, 0.8632], ["O", 0.3745, 0.7333, 0.7475], ["O", 0.9874, 0.6092, 0.8665], ["O", 0.1611, 0.3308, 0.9625], ["O", 0.1578, 0.341, 0.637], ["Ga", 0.7271, 0.8425, 0.9236], ["Ga", 0.4321, 0.0611, 0.7366], ["O", 0.8609, 0.6829, 0.965], ["Dy", 0.8596, 0.7322, 0.8634], ["O", 0.9729, 0.2978, 0.7286], ["O", 0.4359, 0.0183, 0.777], ["O", 0.464, 0.9682, 0.7042], ["Ga", 0.5285, 0.858, 0.7257], ["Ga", 0.8943, 0.4189, 0.8789], ["Dy", 0.3852, 0.321, 0.7372], ["O", 0.3386, 0.6675, 0.6339], ["O", 0.2215, 0.7524, 0.8139], ["O", 0.1171, 0.1407, 0.9178], ["Dy", 0.6271, 0.947, 0.8661], ["Ga", 0.9719, 0.132, 0.9424], ["O", 0.8273, 0.1871, 0.6346], ["O", 0.8512, 0.2805, 0.7876], ["O", 0.52, 0.0132, 0.9629], ["O", 0.9956, 0.3411, 0.8977], ["Dy", 0.0037, 0.6306, 0.7888], ["O", 0.9954, 0.5056, 0.6352], ["O", 0.1063, 0.875, 0.7766], ["O", 0.7763, 0.3648, 0.6869], ["O", 0.3029, 0.3066, 0.8619], ["O", 0.2798, 0.6462, 0.8995], ["O", 0.7626, 0.2938, 0.8507], ["O", 0.4742, 0.9777, 0.6357], ["O", 0.1987, 0.562, 0.6851], ["Dy", 0.6327, 0.2442, 0.7889], ["O", 0.3297, 0.1491, 0.9646], ["O", 0.9159, 0.043, 0.7797], ["O", 0.2239, 0.9824, 0.8355], ["O", 0.5152, 0.3197, 0.8182], ["Dy", 0.3612, 0.8505, 0.9312], ["O", 0.7687, 0.4806, 0.7805], ["Ga", 0.1615, 0.9868, 0.6506], ["Dy", 0.0282, 0.9789, 0.8108], ["Dy", 0.6902, 0.1748, 0.9325], ["O", 0.9913, 0.0007, 0.9659], ["O", 0.9243, 0.9628, 0.8561], ["Dy", 0.0504, 0.8739, 0.9359], ["O", 0.1661, 0.8319, 0.6317], ["O", 0.852, 0.1778, 0.9645], ["O", 0.5754, 0.2547, 0.7425], ["O", 0.6126, 0.7673, 0.7912], ["O", 0.2766, 0.0846, 0.7308], ["O", 0.4753, 0.4448, 0.6944], ["O", 0.6451, 0.3079, 0.6338], ["Dy", 0.3691, 0.6795, 0.7968], ["Dy", 0.1397, 0.4958, 0.9343], ["O", 0.6858, 0.0013, 0.7462], ["Dy", 0.648, 0.5829, 0.8011], ["Dy", 0.8093, 0.8834, 0.6699], ["O", 0.4998, 0.4259, 0.9053], ["O", 0.9946, 0.5014, 0.9636]]}, "definitions": "The barrier for holes is the channel's valence edge less the insulator's, and that for electrons is the insulator's conduction edge less the channel's. By our own rule, the glass's valence edge passes over one filled level for every 20 anions, which in oxides usually puts it 0.2 to 0.7 eV under the highest, and with nitrogen can put it further. Its conduction edge passes over up to as many empty levels that are spread over fewer than ten atoms.", "run_times": ["r²SCAN and HSE06 on the channel's crystal in our DFT code (8 atoms): 8 s on 16 vCPUs (Intel Xeon).", "melt, quench and vibrations of the glass with PET-MAD, 6 runs (100 atoms): 1,215 to 1,821 s each on 4 vCPUs (AMD EPYC, Intel Xeon).", "r²SCAN relaxation of the glass in our DFT code, 6 runs (100 atoms): 254 to 564 s each on 16 vCPUs (AMD EPYC, Intel Xeon).", "levels of the glass in our DFT code, once with HSE06 and twice with dielectric-dependent PBE0, 6 runs (100 atoms): 234 to 419 s each on 16 vCPUs (AMD EPYC).", "melt and quench of the insulator on the channel with PET-MAD, 10 runs (280 atoms): 932 to 1,899 s each on 16 vCPUs (AMD EPYC).", "r²SCAN relaxation of the stack in our DFT code, 10 runs (376 atoms): 204 to 371 s each on 16 vCPUs (AMD EPYC)."]}